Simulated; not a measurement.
{"formula": "ZnFeAs2O7", "space_group": "P2_1/c", "property": "effective masses", "method": {"name": "r²SCAN+U without spin–orbit coupling or phonons, as the bare bands' conductivity masses, averaged over each edge's carriers at 300 K", "program": "The DFT code and BoltzTraP2 26.3.1"}, "notes": ["A carrier's mass is the harmonic mean over directions.", "The distance to the next band is the least at one k-point, among the states within 0.1 eV of the edge.", "The moments are held in their order, which a real crystal may have lost at 300 K. Another order, even of nearly the same energy, can halve or double a heavy mass.", "Values are capped at 50 mₑ. A heavier mass is only rough, and the interpolation's noise can make it far too light.", "These masses can depend strongly on the U, and with the same U two codes differed by a quarter in one of our tests. Real carriers in such a crystal may hop as small polarons, which are left out.", "Coordinates of k are in the reciprocal axes of the conventional cell.", "The remaining notes are on the crystal's structure and ground state.", "In our tests on oxides, the gap in r²SCAN with a U missed measured ones by 0.5 eV on average, and was about as often too wide as too narrow.", "r²SCAN+U can choose the wrong magnetic order, or give one to a crystal that really has none."], "caution": "Some of these results are doubtful; see the notes after them.", "structure": {"cell": {"a": 7.259, "b": 8.601, "c": 9.548, "beta": 114.86}, "sites": [["Zn", "4e", 0.233, 0.0644, 0.1166], ["Fe", "4e", 0.2939, 0.0591, 0.6653], ["As", "4e", 0.0463, 0.7387, 0.7285], ["As", "4e", 0.4814, 0.7319, 0.0372], ["O", "4e", 0.0153, 0.5892, 0.6076], ["O", "4e", 0.0915, 0.5948, 0.162], ["O", "4e", 0.1398, 0.2496, 0.7121], ["O", "4e", 0.2492, 0.6749, 0.8952], ["O", "4e", 0.3575, 0.2422, 0.5481], ["O", "4e", 0.456, 0.5984, 0.6148], ["O", "4e", 0.4785, 0.0816, 0.3418]], "relaxed_in": "r²SCAN+U (U = 2.5 eV on Fe)", "starting_structure": "a calculated one from the Materials Project"}, "values": {"electron_mass_mₑ": 0.37, "electron_masses_by_direction_mₑ": {"at 8° from the normal to the ab plane": 0.35, "at 8° from a": 0.36, "along b": 0.39}, "electron_density_of_states_mass_mₑ": 0.36, "effective_density_of_conduction_states_at_300_K_per_cm3": 5.4e+18, "conduction_bottom_at": "Γ", "distance_to_the_next_conduction_band_of_its_spin_eV": 1.67, "hole_mass_mₑ": "over 50", "hole_masses_by_direction_mₑ": {"at 15° from c": "over 50", "along b": "over 50", "at 15° from the normal to the bc plane": "over 50"}, "hole_density_of_states_mass_mₑ": 18, "effective_density_of_valence_states_at_300_K_per_cm3": 1.9e+21, "valence_top_at": "zone-boundary point k = (0, 0.5, 0)", "distance_to_the_next_valence_band_of_its_spin_eV": 0.0}, "ground_state": {"method": "r²SCAN+U", "program": "dft", "energy_above_hull_meV_per_atom": 19, "magnetic_order": "antiferromagnetic"}, "notes_on_the_results": {"notes": ["Holes, whose edge lies at the zone-boundary point k = (0, 0.5, 0): 54 mₑ at 15° from c, 100 along b and 110 at 15° from the normal to the bc plane, with a harmonic mean of 81. Their density-of-states mass, with all bands and valleys, is 17.6 mₑ. At the edge's own wavevector, the next band of its spin lies 0.07 eV lower. Among the states within 0.1 eV of the edge, that vertical distance falls to zero."], "on_the_method": {"known_error": "We have no test on magnets or on bands as narrow as its holes', whose masses depend strongly on the functional and the U, and whose real carriers often hop as small polarons."}}, "run_times": {"this_property": ["r²SCAN+U single point with band energies, 6 runs (44 atoms, 72 k-points, spin-polarised): from 98 s (bands at 90 k-points) to 8.6 min (bands at 320 k-points) on 16 vCPUs, summing to 27 min.", "BoltzTraP2, band interpolation and Boltzmann transport (44 atoms, 6 bands, 257 irreducible k-points): 10 s on 4 vCPUs (AMD EPYC).", "Together these used 7.3 vCPU-hours."]}}